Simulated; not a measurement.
{"material": "Pb on diamond(111)", "family": "contacts to diamond", "design": {"semiconductor": "diamond", "face": "(111)", "contact": "Pb", "termination": null}, "name": "Pb on diamond(111)", "semiconductor": "diamond", "semiconductor_face": "(111)", "contact": "Pb", "contact_structure": "fcc", "contact_space_group": "Fm-3m", "spin": "none, so any magnetic order is left out", "terminating_element": null, "segregated_element": null, "method": "Periodic cells of alternating semiconductor and contact, each with two interfaces and its own orientation of the contact, which takes the strain. The learned potential PET-MAD chose each cell's endings and arrangement. Our DFT code then relaxed all but the semiconductor's middle in r²SCAN (PAW, 480 eV). A barrier joins r²SCAN's Fermi level to the bulk's HSE06 band edges through the electrostatic potential in that middle, with spin–orbit coupling in the valence edge. It and the interface energy are means of the cell's two interfaces. The interface energy is against the bulk semiconductor and the strained contact, whose strain energy is the learned potential's, at the chemical potentials given, which are in the middle of any range that is left free, and against the pure element for any added atoms. That with no reservoir has each cell at the potentials that favour it least, of those that the two crystals allow. A relaxation has settled once its forces are under 0.12 eV/Å and the next step promises under 0.03 eV, or once they are under 0.35 eV/Å and two steps have gained under 0.03 eV.", "check_against_measurements": {"summary": "This method failed its comparison with measurements on such contacts. Against published hole barriers of 38 contacts on bare or terminated diamond, it was 0.62 eV off (root mean square), and 0.31 eV too high on average. The difference between two contacts or terminations was 0.66 eV off, which ties with the 0.67 eV of predicting none. Compounds and interface energies are unchecked. That comparison came before terminated faces were made to keep their order, and a rerun of most of those cases was no better. The calculated gap is 5.30 eV, against a measured 5.47 (as quoted by Baumann and Nemanich, Journal of Applied Physics 83, 2072, 1998). So these values are this method's, and aren't known to be a real contact's.", "properties": {}}, "notes": ["every interface is clean and at 0 K; the search lets the outer 3 to 4 Å of each crystal mix, which for a reactive metal can take up most or all of the contact, as that may be only 11 Å thick", "the search is short and can miss the lowest arrangement, and the barriers have no image lowering or band bending", "the k-mesh is shifted to leave out the zone's centre, so states at a band's very edge aren't sampled; a negative barrier means that the Fermi level lies in the band, and its size is rough", "VASP supplied the band edges' small steps from the k-mesh to the true extrema, and the spin–orbit shift"], "electron_barrier_eV": 4.13, "hole_barrier_eV": 1.17, "hse06_band_gap_eV": 5.3, "interface_energy_J_per_m2": 3.73, "interface_energy_with_no_reservoir_J_per_m2": 3.73, "values_are": "means over the cells", "cells_without_a_result": 0, "barrier_standard_error_eV": 0.08, "barrier_standard_error_is": "from the 0.14 eV by which such a contact's cells usually scatter", "chemical_potentials_against_the_elements_eV": {"C": 0.0, "Pb": 0.0}, "cells": [{"contact_face": "(111)", "contact_strains_percent": [6.9, 6.9], "area_angstrom2": 49.4, "formula": "C180Pb24", "electron_barrier_eV": 4.05, "hole_barrier_eV": 1.24, "interface_energy_J_per_m2": 3.78, "k_mesh": [4, 4, 1], "largest_force_eV_per_angstrom": 0.292, "relaxation_settled": true, "thickest_mixed_layer_angstrom": 0.0, "contact_atoms": 24, "contact_atoms_over_3.6_angstrom_from_the_semiconductors": 16, "structure_from_the_learned_potential": {"lattice_angstrom": [[7.553, 0.0, 0.0], [-3.777, 6.541, 0.0], [0.955, -2.179, 37.139]], "species": ["Pb", "Pb", "Pb", "Pb", "Pb", "Pb", "Pb", "Pb", "C", "C", "C", "C", "C", "C", "C", "C", "C", "C", "C", "C", "C", "C", "C", "C", "C", "C", "C", "C", "C", "C", "C", "C", "C", "C", "C", "C", "C", "C", "C", "C", "C", "C", "C", "C", "C", "C", "C", "C", "C", "C", "C", "C", "C", "C", "C", "C", "C", "C", "C", "C", "C", "C", "C", "C", "C", "C", "C", "C", "C", "C", "C", "C", "C", "C", "C", "C", "C", "C", "C", "C", "C", "C", "C", "C", "C", "C", "C", "C", "C", "C", "C", "C", "C", "C", "C", "C", "C", "C", "C", "C", "C", "C", "C", "C", "C", "C", "C", "C", "C", "C", "C", "C", "C", "C", "C", "C", "C", "C", "C", "C", "C", "C", "C", "C", "C", "C", "C", "C", "C", "C", "C", "C", "C", "C", "C", "C", "C", "C", "C", "C", "C", "C", "C", "C", "C", "C", "C", "C", "C", "C", "C", "C", "C", "C", "C", "C", "C", "C", "C", "C", "C", "C", "C", "C", "C", "C", "C", "C", "C", "C", "C", "C", "C", "C", "C", "C", "C", "C", "C", "C", "C", "C", "C", "C", "C", "C", "C", "C", "Pb", "Pb", "Pb", "Pb", "Pb", "Pb", "Pb", "Pb", "Pb", "Pb", "Pb", "Pb", "Pb", "Pb", "Pb", "Pb"], "cartesian_positions_angstrom": [[5.198, 0.15, -15.755], [3.338, 3.396, -15.587], [1.865, 0.354, -15.65], [-0.058, 3.67, -15.545], [0.5, 1.71, -12.734], [4.675, 1.841, -12.707], [2.577, 5.343, -12.699], [-1.226, 5.117, -12.564], [3.786, 2.174, -10.519], [1.268, 6.541, -10.515], [2.516, 4.369, -10.514], [1.246, 2.172, -10.524], [3.769, 6.54, -10.509], [6.29, 2.173, -10.51], [-1.26, 6.522, -10.491], [-0.014, 4.371, -10.488], [-2.505, 4.365, -10.486], [2.516, 2.903, -10.126], [3.78, 0.72, -10.072], [3.779, 5.088, -10.053], [1.255, 0.718, -10.062], [-0.009, 2.908, -10.062], [6.293, 0.725, -10.058], [1.257, 5.091, -10.058], [5.039, 2.905, -10.049], [-1.26, 5.086, -9.969], [2.522, 2.907, -8.485], [3.778, 0.72, -8.469], [1.259, 0.724, -8.466], [6.296, 0.728, -8.462], [3.781, 5.088, -8.461], [1.257, 5.089, -8.462], [-0.003, 2.909, -8.461], [5.04, 2.908, -8.459], [-1.259, 5.087, -8.431], [2.52, 1.454, -7.973], [3.777, 3.632, -7.968], [1.264, 3.631, -7.973], [0.002, 1.452, -7.96], [2.519, 5.816, -7.962], [5.034, 1.45, -7.964], [0.002, 5.814, -7.949], [-1.259, 3.633, -7.944], [-2.519, 5.817, -7.949], [2.517, 1.456, -6.419], [3.773, 3.631, -6.417], [1.265, 3.631, -6.42], [0.006, 5.818, -6.41], [0.004, 1.451, -6.411], [2.516, 5.817, -6.416], [5.038, 1.453, -6.416], [-1.256, 3.631, -6.406], [-2.517, 5.813, -6.41], [1.261, 2.181, -5.9], [3.777, 2.178, -5.907], [-1.257, 6.542, -5.904], [0.006, 4.362, -5.903], [6.297, 2.178, -5.902], [2.519, 4.364, -5.903], [1.26, 6.543, -5.897], [5.035, 4.358, -5.899], [3.778, 6.537, -5.904], [1.258, 2.18, -4.357], [3.777, 2.18, -4.364], [2.521, 4.359, -4.362], [-0.001, 0.004, -4.365], [5.038, 0.001, -4.358], [6.296, 2.183, -4.363], [2.52, -0.001, -4.364], [-2.518, 4.36, -4.358], [0.003, 4.363, -4.364], [5.036, 2.905, -3.85], [3.777, 5.091, -3.849], [6.296, 0.732, -3.85], [-0.001, 2.911, -3.851], [-1.257, 5.088, -3.85], [1.262, 0.724, -3.85], [2.52, 2.905, -3.849], [1.262, 5.087, -3.85], [3.777, 0.726, -3.85], [5.036, 2.907, -2.313], [3.777, 5.088, -2.313], [6.294, 0.727, -2.313], [0.0, 2.907, -2.313], [-1.259, 5.088, -2.313], [1.259, 0.727, -2.313], [2.518, 2.907, -2.313], [1.259, 5.088, -2.313], [3.777, 0.727, -2.313], [-1.259, 3.634, -1.799], [-2.518, 5.814, -1.799], [0.0, 1.454, -1.799], [1.259, 3.634, -1.799], [0.0, 5.814, -1.799], [2.518, 1.454, -1.799], [3.777, 3.634, -1.799], [2.518, 5.814, -1.799], [5.036, 1.454, -1.799], [-1.259, 3.634, -0.257], [-2.518, 5.814, -0.257], [0.0, 1.454, -0.257], [1.259, 3.634, -0.257], [0.0, 5.814, -0.257], [2.518, 1.454, -0.257], [3.777, 3.634, -0.257], [2.518, 5.814, -0.257], [5.036, 1.454, -0.257], [0.0, 4.361, 0.257], [-1.259, 6.541, 0.257], [1.259, 2.18, 0.257], [2.518, 4.361, 0.257], [1.259, 6.541, 0.257], [3.777, 2.18, 0.257], [5.036, 4.361, 0.257], [0.0, 0.0, 0.257], [-1.259, 2.18, 0.257], [0.0, 4.361, 1.799], [-1.259, 6.541, 1.799], [1.259, 2.18, 1.799], [2.518, 4.361, 1.799], [1.259, 6.541, 1.799], [3.777, 2.18, 1.799], [5.036, 4.361, 1.799], [0.0, 0.0, 1.799], [-1.259, 2.18, 1.799], [1.259, 5.088, 2.313], [3.777, 0.727, 2.313], [2.518, 2.907, 2.313], [3.777, 5.088, 2.313], [6.294, 0.727, 2.313], [5.036, 2.907, 2.313], [-1.259, 5.088, 2.313], [1.259, 0.727, 2.313], [0.0, 2.907, 2.313], [1.259, 5.088, 3.854], [3.78, 0.726, 3.85], [2.517, 2.905, 3.849], [3.781, 5.09, 3.851], [6.296, 0.728, 3.854], [5.037, 2.908, 3.848], [-1.258, 5.088, 3.849], [1.26, 0.727, 3.85], [-0.001, 2.907, 3.849], [5.036, 1.454, 4.366], [0.001, 5.816, 4.367], [1.26, 3.633, 4.36], [0.002, 1.453, 4.366], [-1.259, 3.634, 4.363], [3.775, 3.634, 4.36], [2.52, 1.451, 4.364], [-2.515, 5.818, 4.366], [2.52, 5.815, 4.364], [-1.262, 3.634, 5.902], [0.002, 5.816, 5.916], [-2.522, 5.819, 5.913], [5.037, 1.451, 5.916], [3.769, 3.632, 5.907], [1.261, 3.634, 5.909], [0.003, 1.453, 5.915], [2.514, 1.457, 5.913], [2.519, 5.817, 5.924], [-2.522, 4.36, 6.397], [-0.002, 4.359, 6.402], [-1.257, 2.183, 6.412], [-1.259, 6.542, 6.41], [3.778, 2.18, 6.412], [1.257, 2.185, 6.416], [2.517, 4.361, 6.425], [5.035, 0.0, 6.432], [0.0, 0.004, 6.43], [-0.01, 4.36, 7.971], [-2.517, 4.358, 7.955], [-1.262, 2.189, 7.987], [1.257, 2.18, 8.003], [3.772, 2.18, 8.001], [2.514, -0.001, 7.996], [2.518, 4.355, 8.043], [5.027, 0.001, 8.059], [0.005, 0.001, 8.051], [-1.266, 5.084, 8.439], [5.03, 2.911, 8.442], [-0.001, 2.91, 8.445], [1.246, 5.076, 8.462], [3.789, 5.078, 8.459], [6.294, 0.74, 8.474], [2.514, 2.894, 8.468], [1.271, 0.732, 8.469], [3.76, 0.732, 8.468], [2.561, 1.405, 10.548], [4.683, 4.503, 10.609], [0.578, 4.436, 10.645], [6.382, 1.552, 10.698], [2.56, 4.842, 13.518], [4.367, 1.13, 13.527], [0.82, 1.128, 13.62], [-1.132, 4.848, 13.738], [2.697, 2.591, 16.111], [0.848, 5.738, 16.312], [-1.305, 2.371, 16.058], [-3.2, 5.599, 16.282], [0.616, 3.377, 18.762], [2.505, 0.315, 18.828], [4.597, 3.448, 19.014], [6.431, 0.418, 19.036]]}, "structure_relaxed_in_r2scan": {"lattice_angstrom": [[7.553, 0.0, 0.0], [-3.777, 6.541, 0.0], [1.111, -2.211, 37.212]], "species": ["Pb", "Pb", "Pb", "Pb", "Pb", "Pb", "Pb", "Pb", "C", "C", "C", "C", "C", "C", "C", "C", "C", "C", "C", "C", "C", "C", "C", "C", "C", "C", "C", "C", "C", "C", "C", "C", "C", "C", "C", "C", "C", "C", "C", "C", "C", "C", "C", "C", "C", "C", "C", "C", "C", "C", "C", "C", "C", "C", "C", "C", "C", "C", "C", "C", "C", "C", "C", "C", "C", "C", "C", "C", "C", "C", "C", "C", "C", "C", "C", "C", "C", "C", "C", "C", "C", "C", "C", "C", "C", "C", "C", "C", "C", "C", "C", "C", "C", "C", "C", "C", "C", "C", "C", "C", "C", "C", "C", "C", "C", "C", "C", "C", "C", "C", "C", "C", "C", "C", "C", "C", "C", "C", "C", "C", "C", "C", "C", "C", "C", "C", "C", "C", "C", "C", "C", "C", "C", "C", "C", "C", "C", "C", "C", "C", "C", "C", "C", "C", "C", "C", "C", "C", "C", "C", "C", "C", "C", "C", "C", "C", "C", "C", "C", "C", "C", "C", "C", "C", "C", "C", "C", "C", "C", "C", "C", "C", "C", "C", "C", "C", "C", "C", "C", "C", "C", "C", "C", "C", "C", "C", "C", "C", "Pb", "Pb", "Pb", "Pb", "Pb", "Pb", "Pb", "Pb", "Pb", "Pb", "Pb", "Pb", "Pb", "Pb", "Pb", "Pb"], "cartesian_positions_angstrom": [[5.302, 0.275, -15.676], [3.139, 3.438, -15.522], [1.958, 0.263, -15.673], [-0.196, 3.638, -15.541], [0.676, 1.651, -12.754], [4.745, 1.981, -12.687], [2.503, 5.416, -12.657], [-1.187, 5.118, -12.546], [3.791, 2.171, -10.526], [1.269, 6.536, -10.512], [2.521, 4.372, -10.526], [1.254, 2.17, -10.538], [3.773, 6.538, -10.51], [6.287, 2.173, -10.503], [-1.256, 6.521, -10.483], [-0.009, 4.369, -10.488], [-2.5, 4.363, -10.476], [2.521, 2.907, -10.14], [3.782, 0.718, -10.088], [3.785, 5.087, -10.065], [1.259, 0.717, -10.065], [-0.005, 2.906, -10.082], [6.296, 0.724, -10.081], [1.258, 5.088, -10.064], [5.039, 2.908, -10.048], [-1.256, 5.083, -9.969], [2.519, 2.905, -8.506], [3.776, 0.721, -8.481], [1.261, 0.72, -8.478], [6.296, 0.724, -8.479], [3.783, 5.086, -8.474], [1.257, 5.086, -8.476], [-0.001, 2.908, -8.481], [5.037, 2.908, -8.469], [-1.258, 5.086, -8.437], [2.519, 1.452, -7.983], [3.775, 3.633, -7.974], [1.262, 3.632, -7.979], [0.0, 1.452, -7.978], [2.52, 5.811, -7.973], [5.035, 1.45, -7.976], [0.004, 5.814, -7.958], [-1.258, 3.63, -7.955], [-2.519, 5.813, -7.956], [2.518, 1.451, -6.426], [3.778, 3.632, -6.421], [1.257, 3.63, -6.423], [0.006, 5.816, -6.416], [0.005, 1.455, -6.426], [2.518, 5.811, -6.42], [5.034, 1.452, -6.423], [-1.255, 3.626, -6.417], [-2.52, 5.813, -6.417], [1.263, 2.179, -5.913], [3.775, 2.179, -5.914], [-1.258, 6.539, -5.908], [0.0, 4.36, -5.911], [6.296, 2.174, -5.91], [2.517, 4.356, -5.917], [1.263, 6.543, -5.908], [5.039, 4.357, -5.909], [3.776, 6.543, -5.91], [1.26, 2.178, -4.37], [3.777, 2.177, -4.37], [2.52, 4.36, -4.373], [-0.001, 0.001, -4.368], [5.039, -0.001, -4.367], [6.294, 2.18, -4.368], [2.519, 0.0, -4.366], [-2.517, 4.361, -4.368], [0.002, 4.36, -4.37], [5.034, 2.908, -3.855], [3.777, 5.087, -3.855], [6.296, 0.728, -3.853], [0.001, 2.906, -3.854], [-1.258, 5.087, -3.854], [1.259, 0.726, -3.854], [2.519, 2.906, -3.856], [1.261, 5.087, -3.854], [3.779, 0.724, -3.854], [5.036, 2.907, -2.313], [3.777, 5.088, -2.313], [6.294, 0.727, -2.313], [0.0, 2.907, -2.313], [-1.259, 5.088, -2.313], [1.259, 0.727, -2.313], [2.518, 2.907, -2.313], [1.259, 5.088, -2.313], [3.777, 0.727, -2.313], [-1.259, 3.634, -1.799], [-2.518, 5.814, -1.799], [0.0, 1.454, -1.799], [1.259, 3.634, -1.799], [0.0, 5.814, -1.799], [2.518, 1.454, -1.799], [3.777, 3.634, -1.799], [2.518, 5.814, -1.799], [5.036, 1.454, -1.799], [-1.259, 3.634, -0.257], [-2.518, 5.814, -0.257], [0.0, 1.454, -0.257], [1.259, 3.634, -0.257], [0.0, 5.814, -0.257], [2.518, 1.454, -0.257], [3.777, 3.634, -0.257], [2.518, 5.814, -0.257], [5.036, 1.454, -0.257], [0.0, 4.361, 0.257], [-1.259, 6.541, 0.257], [1.259, 2.18, 0.257], [2.518, 4.361, 0.257], [1.259, 6.541, 0.257], [3.777, 2.18, 0.257], [5.036, 4.361, 0.257], [0.0, 0.0, 0.257], [-1.259, 2.18, 0.257], [0.0, 4.361, 1.799], [-1.259, 6.541, 1.799], [1.259, 2.18, 1.799], [2.518, 4.361, 1.799], [1.259, 6.541, 1.799], [3.777, 2.18, 1.799], [5.036, 4.361, 1.799], [0.0, 0.0, 1.799], [-1.259, 2.18, 1.799], [1.259, 5.088, 2.313], [3.777, 0.727, 2.313], [2.518, 2.907, 2.313], [3.777, 5.088, 2.313], [6.294, 0.727, 2.313], [5.036, 2.907, 2.313], [-1.259, 5.088, 2.313], [1.259, 0.727, 2.313], [0.0, 2.907, 2.313], [1.261, 5.089, 3.859], [3.78, 0.726, 3.855], [2.519, 2.907, 3.853], [3.777, 5.089, 3.858], [6.295, 0.727, 3.858], [5.036, 2.907, 3.856], [-1.258, 5.088, 3.855], [1.259, 0.727, 3.855], [0.0, 2.907, 3.855], [5.036, 1.452, 4.37], [0.001, 5.817, 4.37], [1.263, 3.634, 4.367], [0.001, 1.451, 4.368], [-1.258, 3.634, 4.362], [3.774, 3.634, 4.366], [2.519, 1.453, 4.367], [-2.518, 5.818, 4.369], [2.519, 5.816, 4.375], [-1.257, 3.634, 5.896], [0.002, 5.817, 5.919], [-2.518, 5.817, 5.917], [5.036, 1.453, 5.919], [3.778, 3.635, 5.913], [1.262, 3.635, 5.915], [0.003, 1.454, 5.918], [2.519, 1.455, 5.92], [2.519, 5.815, 5.937], [-2.513, 4.359, 6.398], [-0.002, 4.359, 6.401], [-1.258, 2.186, 6.408], [-1.259, 6.538, 6.416], [3.781, 2.184, 6.415], [1.257, 2.184, 6.418], [2.52, 4.358, 6.437], [5.036, 0.002, 6.442], [0.002, 0.003, 6.44], [-0.003, 4.36, 7.96], [-2.512, 4.361, 7.955], [-1.258, 2.188, 7.977], [1.26, 2.185, 8.007], [3.78, 2.184, 8.009], [2.517, -0.002, 8.007], [2.521, 4.354, 8.053], [5.031, 0.005, 8.062], [0.009, 0.004, 8.057], [-1.259, 5.085, 8.423], [5.037, 2.914, 8.419], [0.0, 2.911, 8.428], [1.248, 5.083, 8.466], [3.79, 5.083, 8.465], [6.296, 0.739, 8.474], [2.519, 2.892, 8.459], [1.274, 0.738, 8.458], [3.762, 0.735, 8.458], [2.533, 1.421, 10.508], [4.61, 4.537, 10.6], [0.468, 4.512, 10.622], [6.35, 1.568, 10.675], [2.578, 4.876, 13.49], [4.425, 1.032, 13.452], [0.78, 1.247, 13.564], [-1.311, 4.825, 13.662], [2.717, 2.341, 16.004], [0.875, 5.665, 16.336], [-1.331, 2.53, 16.093], [-3.273, 5.493, 16.292], [0.671, 3.217, 18.801], [2.518, 0.335, 18.837], [4.746, 3.523, 19.104], [6.266, 0.362, 19.088]]}}, {"contact_face": "(111)", "contact_strains_percent": [-5.7, -5.7], "area_angstrom2": 38.4, "formula": "C140Pb18", "electron_barrier_eV": 4.17, "hole_barrier_eV": 1.13, "interface_energy_J_per_m2": 3.71, "k_mesh": [6, 6, 1], "largest_force_eV_per_angstrom": 0.096, "relaxation_settled": true, "thickest_mixed_layer_angstrom": 0.0, "contact_atoms": 18, "contact_atoms_over_3.6_angstrom_from_the_semiconductors": 12, "structure_from_the_learned_potential": {"lattice_angstrom": [[-1.259, 6.541, 0.0], [-5.035, -4.361, 0.0], [-0.544, -1.184, 35.863]], "species": ["Pb", "Pb", "Pb", "C", "C", "C", "C", "C", "C", "C", "C", "C", "C", "C", "C", "C", "C", "C", "C", "C", "C", "C", "C", "C", "C", "C", "C", "C", "C", "C", "C", "C", "C", "C", "C", "C", "C", "C", "C", "C", "C", "C", "C", "C", "C", "C", "C", "C", "C", "C", "C", "C", "C", "C", "C", "C", "C", "C", "C", "C", "C", "C", "C", "C", "C", "C", "C", "C", "C", "C", "C", "C", "C", "C", "C", "C", "C", "C", "C", "C", "C", "C", "C", "C", "C", "C", "C", "C", "C", "C", "C", "C", "C", "C", "C", "C", "C", "C", "C", "C", "C", "C", "C", "C", "C", "C", "C", "C", "C", "C", "C", "C", "C", "C", "C", "C", "C", "C", "C", "C", "C", "C", "C", "C", "C", "C", "C", "C", "C", "C", "C", "C", "C", "C", "C", "C", "C", "C", "C", "C", "C", "C", "C", "Pb", "Pb", "Pb", "Pb", "Pb", "Pb", "Pb", "Pb", "Pb", "Pb", "Pb", "Pb", "Pb", "Pb", "Pb"], "cartesian_positions_angstrom": [[-5.846, 1.194, -12.649], [-2.341, 2.421, -12.619], [-3.094, -1.283, -12.64], [-5.053, 0.024, -10.523], [-2.531, -0.02, -10.524], [-6.291, 2.174, -10.522], [-3.751, 2.186, -10.517], [-3.771, -2.166, -10.519], [-1.272, 2.185, -10.518], [-2.52, 4.364, -10.45], [-1.265, 0.72, -10.103], [-5.041, -1.442, -10.101], [-5.027, 2.911, -10.099], [-3.779, 0.728, -10.078], [-1.264, 5.096, -10.015], [-2.512, 2.912, -10.004], [-2.521, -1.453, -10.009], [-1.261, 0.725, -8.479], [-5.028, 2.912, -8.476], [-5.038, -1.448, -8.48], [-3.776, 0.733, -8.474], [-1.262, 5.09, -8.45], [-2.519, -1.449, -8.448], [-2.515, 2.915, -8.447], [-5.036, -2.904, -7.982], [-5.035, 1.458, -7.968], [-3.782, -0.72, -7.969], [-2.516, 1.457, -7.968], [-1.254, 3.637, -7.958], [-1.261, -0.722, -7.958], [-3.775, 3.639, -7.957], [-5.036, -2.906, -6.423], [-5.036, 1.456, -6.419], [-3.779, -0.724, -6.42], [-2.521, 1.455, -6.419], [-1.262, -0.72, -6.415], [-1.256, 3.635, -6.417], [-3.779, 3.636, -6.415], [-3.779, -2.178, -5.91], [-6.296, 2.183, -5.909], [-3.78, 2.183, -5.907], [-1.26, 2.181, -5.91], [-2.517, 4.364, -5.906], [-5.034, 0.002, -5.906], [-2.522, 0.005, -5.905], [-3.779, -2.18, -4.368], [-3.779, 2.179, -4.368], [-5.036, -4.36, -4.368], [-2.522, -0.0, -4.366], [-2.52, 4.36, -4.365], [-1.26, 2.179, -4.369], [-5.038, -0.001, -4.367], [-5.038, -1.455, -3.853], [-1.26, 5.088, -3.853], [-3.78, 0.727, -3.853], [-5.037, 2.908, -3.854], [-1.261, 0.726, -3.854], [-2.52, 2.905, -3.853], [-2.52, -1.453, -3.853], [-5.036, -1.454, -2.313], [-1.259, 5.088, -2.313], [-3.777, 0.727, -2.313], [-5.036, 2.907, -2.313], [-1.259, 0.727, -2.313], [-2.518, 2.907, -2.313], [-2.518, -1.454, -2.313], [-3.777, -0.727, -1.799], [-5.036, 1.454, -1.799], [-2.518, 1.454, -1.799], [-3.777, 3.634, -1.799], [-5.036, -2.907, -1.799], [-1.259, 3.634, -1.799], [-1.259, -0.727, -1.799], [-3.777, -0.727, -0.257], [-5.036, 1.454, -0.257], [-2.518, 1.454, -0.257], [-3.777, 3.634, -0.257], [-5.036, -2.907, -0.257], [-1.259, 3.634, -0.257], [-1.259, -0.727, -0.257], [-2.518, 0.0, 0.257], [-3.777, 2.18, 0.257], [-1.259, 2.18, 0.257], [-2.518, 4.361, 0.257], [-3.777, -2.18, 0.257], [-5.036, 0.0, 0.257], [-1.259, 6.541, 0.257], [-2.518, 0.0, 1.799], [-3.777, 2.18, 1.799], [-1.259, 2.18, 1.799], [-2.518, 4.361, 1.799], [-3.777, -2.18, 1.799], [-5.036, 0.0, 1.799], [-1.259, 6.541, 1.799], [-1.259, 0.727, 2.313], [-2.518, 2.907, 2.313], [-5.036, -1.454, 2.313], [-1.259, 5.088, 2.313], [-2.518, -1.454, 2.313], [-3.777, 0.727, 2.313], [-5.036, 2.907, 2.313], [-1.265, 0.73, 3.854], [-2.522, 2.913, 3.854], [-5.041, -1.449, 3.855], [-1.265, 5.09, 3.855], [-2.523, -1.449, 3.854], [-3.78, 0.73, 3.854], [-5.042, 2.912, 3.852], [-3.781, 3.638, 4.364], [-5.043, -2.902, 4.366], [-5.04, 1.455, 4.362], [-2.52, 1.459, 4.367], [-1.265, -0.726, 4.365], [-3.782, -0.722, 4.369], [-1.263, 3.638, 4.372], [-3.782, 3.643, 5.905], [-5.046, -2.9, 5.907], [-5.043, 1.458, 5.904], [-2.52, 1.456, 5.915], [-3.783, -0.715, 5.917], [-1.268, -0.722, 5.914], [-1.266, 3.642, 5.931], [-3.784, -2.174, 6.401], [-3.783, 2.187, 6.398], [-6.301, 2.187, 6.403], [-2.523, 0.006, 6.426], [-1.264, 2.184, 6.433], [-5.041, 0.012, 6.433], [-2.529, 4.366, 6.431], [-3.79, -2.174, 7.962], [-3.786, 2.195, 7.96], [-6.302, 2.19, 7.966], [-2.527, 0.008, 8.027], [-1.263, 2.182, 8.054], [-2.536, 4.37, 8.052], [-5.04, 0.019, 8.053], [-5.044, 2.916, 8.411], [-2.535, 2.905, 8.469], [-1.273, 5.11, 8.472], [-3.773, 0.76, 8.476], [-5.03, -1.446, 8.47], [-1.256, 0.716, 8.48], [-2.552, -1.448, 8.477], [-3.21, 2.059, 10.588], [-3.943, -1.601, 10.582], [-1.669, 6.133, 10.592], [-1.916, 1.852, 13.779], [-4.461, -0.309, 13.658], [-2.58, 5.113, 13.845], [-5.084, 2.946, 14.167], [-0.656, 0.369, 17.017], [-3.152, -1.787, 16.957], [-1.265, 3.624, 16.758], [-3.795, 1.422, 16.888], [-5.558, 1.056, 19.933], [-3.056, 3.231, 19.68], [-4.968, -2.231, 19.969], [-2.426, -0.061, 20.224]]}, "structure_relaxed_in_r2scan": {"lattice_angstrom": [[-1.259, 6.541, 0.0], [-5.035, -4.361, 0.0], [0.129, -1.439, 35.942]], "species": ["Pb", "Pb", "Pb", "C", "C", "C", "C", "C", "C", "C", "C", "C", "C", "C", "C", "C", "C", "C", "C", "C", "C", "C", "C", "C", "C", "C", "C", "C", "C", "C", "C", "C", "C", "C", "C", "C", "C", "C", "C", "C", "C", "C", "C", "C", "C", "C", "C", "C", "C", "C", "C", "C", "C", "C", "C", "C", "C", "C", "C", "C", "C", "C", "C", "C", "C", "C", "C", "C", "C", "C", "C", "C", "C", "C", "C", "C", "C", "C", "C", "C", "C", "C", "C", "C", "C", "C", "C", "C", "C", "C", "C", "C", "C", "C", "C", "C", "C", "C", "C", "C", "C", "C", "C", "C", "C", "C", "C", "C", "C", "C", "C", "C", "C", "C", "C", "C", "C", "C", "C", "C", "C", "C", "C", "C", "C", "C", "C", "C", "C", "C", "C", "C", "C", "C", "C", "C", "C", "C", "C", "C", "C", "C", "C", "Pb", "Pb", "Pb", "Pb", "Pb", "Pb", "Pb", "Pb", "Pb", "Pb", "Pb", "Pb", "Pb", "Pb", "Pb"], "cartesian_positions_angstrom": [[-5.635, 1.275, -12.656], [-2.307, 2.528, -12.629], [-3.118, -1.187, -12.625], [-5.041, 0.019, -10.535], [-2.525, -0.021, -10.514], [-6.282, 2.168, -10.532], [-3.756, 2.182, -10.511], [-3.767, -2.17, -10.519], [-1.273, 2.187, -10.526], [-2.515, 4.357, -10.435], [-1.258, 0.717, -10.127], [-5.039, -1.447, -10.107], [-5.027, 2.911, -10.098], [-3.774, 0.726, -10.081], [-1.26, 5.086, -10.032], [-2.516, 2.908, -10.002], [-2.513, -1.46, -10.017], [-1.259, 0.725, -8.495], [-5.032, 2.912, -8.488], [-5.038, -1.45, -8.494], [-3.772, 0.73, -8.483], [-1.262, 5.086, -8.46], [-2.513, -1.454, -8.452], [-2.518, 2.912, -8.448], [-5.036, -2.906, -7.991], [-5.032, 1.456, -7.979], [-3.779, -0.724, -7.976], [-2.515, 1.454, -7.974], [-1.256, 3.634, -7.962], [-1.256, -0.724, -7.967], [-3.779, 3.635, -7.958], [-5.037, -2.906, -6.431], [-5.034, 1.457, -6.426], [-3.78, -0.724, -6.425], [-2.516, 1.452, -6.424], [-1.259, -0.721, -6.42], [-1.257, 3.636, -6.419], [-3.779, 3.635, -6.417], [-3.779, -2.179, -5.912], [-6.293, 2.183, -5.913], [-3.776, 2.181, -5.911], [-1.258, 2.181, -5.913], [-2.518, 4.363, -5.91], [-5.035, 0.003, -5.91], [-2.519, 0.002, -5.911], [-3.779, -2.181, -4.368], [-3.776, 2.18, -4.369], [-5.035, -4.36, -4.368], [-2.519, -0.0, -4.368], [-2.518, 4.362, -4.367], [-1.26, 2.179, -4.37], [-5.035, 0.0, -4.367], [-5.036, -1.455, -3.854], [-1.259, 5.088, -3.855], [-3.776, 0.727, -3.854], [-5.035, 2.906, -3.855], [-1.259, 0.726, -3.855], [-2.517, 2.907, -3.855], [-2.519, -1.454, -3.856], [-5.036, -1.454, -2.313], [-1.259, 5.088, -2.313], [-3.777, 0.727, -2.313], [-5.036, 2.907, -2.313], [-1.259, 0.727, -2.313], [-2.518, 2.907, -2.313], [-2.518, -1.454, -2.313], [-3.777, -0.727, -1.799], [-5.036, 1.454, -1.799], [-2.518, 1.454, -1.799], [-3.777, 3.634, -1.799], [-5.036, -2.907, -1.799], [-1.259, 3.634, -1.799], [-1.259, -0.727, -1.799], [-3.777, -0.727, -0.257], [-5.036, 1.454, -0.257], [-2.518, 1.454, -0.257], [-3.777, 3.634, -0.257], [-5.036, -2.907, -0.257], [-1.259, 3.634, -0.257], [-1.259, -0.727, -0.257], [-2.518, 0.0, 0.257], [-3.777, 2.18, 0.257], [-1.259, 2.18, 0.257], [-2.518, 4.361, 0.257], [-3.777, -2.18, 0.257], [-5.036, 0.0, 0.257], [-1.259, 6.541, 0.257], [-2.518, 0.0, 1.799], [-3.777, 2.18, 1.799], [-1.259, 2.18, 1.799], [-2.518, 4.361, 1.799], [-3.777, -2.18, 1.799], [-5.036, 0.0, 1.799], [-1.259, 6.541, 1.799], [-1.259, 0.727, 2.313], [-2.518, 2.907, 2.313], [-5.036, -1.454, 2.313], [-1.259, 5.088, 2.313], [-2.518, -1.454, 2.313], [-3.777, 0.727, 2.313], [-5.036, 2.907, 2.313], [-1.259, 0.726, 3.855], [-2.515, 2.907, 3.856], [-5.035, -1.455, 3.856], [-1.26, 5.084, 3.857], [-2.517, -1.451, 3.855], [-3.776, 0.726, 3.855], [-5.036, 2.907, 3.855], [-3.773, 3.636, 4.361], [-5.038, -2.909, 4.366], [-5.038, 1.449, 4.365], [-2.515, 1.453, 4.367], [-1.258, -0.729, 4.37], [-3.778, -0.725, 4.368], [-1.256, 3.632, 4.376], [-3.774, 3.635, 5.901], [-5.038, -2.908, 5.91], [-5.037, 1.451, 5.911], [-2.515, 1.454, 5.918], [-3.778, -0.725, 5.918], [-1.262, -0.729, 5.923], [-1.258, 3.634, 5.936], [-3.775, -2.183, 6.396], [-3.781, 2.183, 6.395], [-6.292, 2.181, 6.408], [-2.521, 0.0, 6.426], [-1.257, 2.178, 6.436], [-5.035, 0.002, 6.441], [-2.521, 4.356, 6.431], [-3.777, -2.184, 7.949], [-3.78, 2.186, 7.955], [-6.293, 2.179, 7.986], [-2.522, -0.002, 8.031], [-1.255, 2.171, 8.049], [-2.523, 4.354, 8.035], [-5.037, 0.003, 8.068], [-5.036, 2.909, 8.392], [-2.527, 2.894, 8.457], [-1.269, 5.096, 8.48], [-3.772, 0.746, 8.451], [-5.021, -1.466, 8.477], [-1.255, 0.706, 8.471], [-2.534, -1.458, 8.455], [-3.19, 1.899, 10.547], [-4.055, -1.878, 10.6], [-2.012, 5.88, 10.602], [-2.096, 2.301, 13.559], [-4.575, 0.079, 13.365], [-2.781, 5.63, 14.151], [-5.234, 3.375, 14.314], [-0.625, 0.368, 17.274], [-3.136, -1.818, 17.35], [-1.142, 3.596, 16.583], [-3.681, 1.439, 16.567], [-5.32, 0.587, 19.596], [-2.735, 2.748, 19.596], [-4.732, -2.647, 20.388], [-2.201, -0.474, 20.398]]}}, {"contact_face": "(111)", "contact_strains_percent": [-5.7, -5.7], "area_angstrom2": 38.4, "formula": "C140Pb18", "electron_barrier_eV": 4.17, "hole_barrier_eV": 1.13, "interface_energy_J_per_m2": 3.69, "k_mesh": [6, 6, 1], "largest_force_eV_per_angstrom": 0.093, "relaxation_settled": true, "thickest_mixed_layer_angstrom": 0.0, "contact_atoms": 18, "contact_atoms_over_3.6_angstrom_from_the_semiconductors": 12, "structure_from_the_learned_potential": {"lattice_angstrom": [[-1.259, 6.541, 0.0], [-5.035, -4.361, 0.0], [1.656, 4.585, 35.891]], "species": ["Pb", "Pb", "Pb", "C", "C", "C", "C", "C", "C", "C", "C", "C", "C", "C", "C", "C", "C", "C", "C", "C", "C", "C", "C", "C", "C", "C", "C", "C", "C", "C", "C", "C", "C", "C", "C", "C", "C", "C", "C", "C", "C", "C", "C", "C", "C", "C", "C", "C", "C", "C", "C", "C", "C", "C", "C", "C", "C", "C", "C", "C", "C", "C", "C", "C", "C", "C", "C", "C", "C", "C", "C", "C", "C", "C", "C", "C", "C", "C", "C", "C", "C", "C", "C", "C", "C", "C", "C", "C", "C", "C", "C", "C", "C", "C", "C", "C", "C", "C", "C", "C", "C", "C", "C", "C", "C", "C", "C", "C", "C", "C", "C", "C", "C", "C", "C", "C", "C", "C", "C", "C", "C", "C", "C", "C", "C", "C", "C", "C", "C", "C", "C", "C", "C", "C", "C", "C", "C", "C", "C", "C", "C", "C", "C", "Pb", "Pb", "Pb", "Pb", "Pb", "Pb", "Pb", "Pb", "Pb", "Pb", "Pb", "Pb", "Pb", "Pb", "Pb"], "cartesian_positions_angstrom": [[-4.87, 2.382, -12.624], [-2.094, -1.011, -12.645], [-5.611, -1.303, -12.644], [-2.535, 4.386, -10.521], [-6.273, 2.186, -10.518], [-2.516, -0.006, -10.518], [-5.053, -0.017, -10.52], [-3.798, 2.189, -10.517], [-1.255, 2.197, -10.52], [-3.784, -2.177, -10.453], [-2.528, 2.918, -10.104], [-3.785, 0.725, -10.104], [-1.254, 0.734, -10.101], [-1.264, 5.091, -10.073], [-5.038, 2.914, -10.002], [-2.526, -1.448, -10.017], [-5.041, -1.452, -10.008], [-2.514, 2.91, -8.48], [-3.776, 0.719, -8.48], [-1.247, 0.73, -8.476], [-1.259, 5.088, -8.471], [-5.028, 2.906, -8.442], [-2.514, -1.453, -8.452], [-5.031, -1.449, -8.443], [-2.514, 1.452, -7.982], [-1.26, 3.638, -7.966], [-1.254, -0.723, -7.965], [-5.034, 1.447, -7.967], [-3.77, -0.726, -7.948], [-3.766, 3.634, -7.956], [-5.03, -2.905, -7.957], [-2.514, 1.448, -6.425], [-1.259, 3.629, -6.418], [-1.251, -0.723, -6.418], [-3.772, -0.726, -6.406], [-3.766, 3.628, -6.415], [-5.03, 1.443, -6.42], [-5.031, -2.911, -6.416], [-3.772, 2.173, -5.912], [-1.256, 2.174, -5.909], [0.008, -0.002, -5.902], [-2.511, -0.001, -5.905], [-5.035, -0.006, -5.898], [-3.768, -2.186, -5.905], [-2.512, 4.362, -5.904], [-5.034, -4.363, -4.361], [-3.774, 2.184, -4.371], [-5.034, -0.0, -4.358], [-1.259, 2.18, -4.368], [-2.517, 0.001, -4.365], [-3.778, -2.183, -4.365], [-2.516, 4.364, -4.364], [-5.036, -1.456, -3.851], [-1.258, 5.086, -3.848], [-3.774, 0.733, -3.852], [-5.033, 2.905, -3.85], [-1.258, 0.727, -3.852], [-2.515, 2.908, -3.852], [-2.519, -1.454, -3.852], [-5.036, -1.454, -2.313], [-1.259, 5.088, -2.313], [-3.777, 0.727, -2.313], [-5.036, 2.907, -2.313], [-1.259, 0.727, -2.313], [-2.518, 2.907, -2.313], [-2.518, -1.454, -2.313], [-3.777, -0.727, -1.799], [-5.036, 1.454, -1.799], [-2.518, 1.454, -1.799], [-3.777, 3.634, -1.799], [-5.036, -2.907, -1.799], [-1.259, 3.634, -1.799], [-1.259, -0.727, -1.799], [-3.777, -0.727, -0.257], [-5.036, 1.454, -0.257], [-2.518, 1.454, -0.257], [-3.777, 3.634, -0.257], [-5.036, -2.907, -0.257], [-1.259, 3.634, -0.257], [-1.259, -0.727, -0.257], [-2.518, 0.0, 0.257], [-3.777, 2.18, 0.257], [-1.259, 2.18, 0.257], [-2.518, 4.361, 0.257], [-3.777, -2.18, 0.257], [-5.036, 0.0, 0.257], [-1.259, 6.541, 0.257], [-2.518, 0.0, 1.799], [-3.777, 2.18, 1.799], [-1.259, 2.18, 1.799], [-2.518, 4.361, 1.799], [-3.777, -2.18, 1.799], [-5.036, 0.0, 1.799], [-1.259, 6.541, 1.799], [-1.259, 0.727, 2.313], [-2.518, 2.907, 2.313], [-5.036, -1.454, 2.313], [-1.259, 5.088, 2.313], [-2.518, -1.454, 2.313], [-3.777, 0.727, 2.313], [-5.036, 2.907, 2.313], [-1.272, 0.725, 3.855], [-2.524, 2.905, 3.849], [-5.044, -1.456, 3.852], [-1.27, 5.093, 3.853], [-2.527, -1.454, 3.854], [-3.782, 0.727, 3.849], [-5.045, 2.908, 3.851], [-5.046, -2.912, 4.36], [-1.268, 3.638, 4.356], [-3.78, 3.631, 4.364], [-3.785, -0.724, 4.364], [-5.041, 1.456, 4.364], [-2.53, 1.453, 4.371], [-1.27, -0.728, 4.37], [-5.05, -2.913, 5.901], [-1.266, 3.64, 5.897], [-3.785, -0.729, 5.907], [-3.788, 3.636, 5.915], [-2.534, 1.454, 5.921], [-5.053, 1.457, 5.915], [-1.278, -0.73, 5.928], [-1.267, 2.186, 6.396], [-3.794, -2.183, 6.4], [-5.043, -0.001, 6.398], [-3.794, 2.183, 6.423], [-2.522, 4.352, 6.427], [-6.311, 2.182, 6.426], [-2.537, 0.001, 6.43], [-5.047, -0.002, 7.957], [-1.271, 2.178, 7.959], [-3.786, -2.175, 7.967], [-3.788, 2.181, 8.025], [-2.526, 4.355, 8.048], [-5.038, -4.358, 8.048], [-2.536, 0.004, 8.051], [-5.049, -1.454, 8.406], [-5.035, 2.929, 8.476], [-2.534, -1.459, 8.472], [-1.254, 5.081, 8.471], [-1.268, 0.737, 8.467], [-2.516, 2.888, 8.473], [-3.812, 0.726, 8.471], [-5.175, 0.564, 10.573], [-1.606, 1.763, 10.587], [-3.153, -2.328, 10.591], [-2.511, 0.742, 13.822], [-5.002, -1.423, 14.187], [-3.099, 4.018, 13.825], [-5.66, 1.858, 13.633], [-3.254, -1.087, 17.098], [-0.727, 1.052, 16.878], [-3.893, 2.167, 16.729], [-1.388, 4.376, 16.944], [-3.992, -2.998, 19.946], [-1.439, -0.829, 20.232], [-4.589, 0.274, 20.021], [-2.096, 2.454, 19.655]]}, "structure_relaxed_in_r2scan": {"lattice_angstrom": [[-1.259, 6.541, 0.0], [-5.035, -4.361, 0.0], [1.807, 5.255, 36.14]], "species": ["Pb", "Pb", "Pb", "C", "C", "C", "C", "C", "C", "C", "C", "C", "C", "C", "C", "C", "C", "C", "C", "C", "C", "C", "C", "C", "C", "C", "C", "C", "C", "C", "C", "C", "C", "C", "C", "C", "C", "C", "C", "C", "C", "C", "C", "C", "C", "C", "C", "C", "C", "C", "C", "C", "C", "C", "C", "C", "C", "C", "C", "C", "C", "C", "C", "C", "C", "C", "C", "C", "C", "C", "C", "C", "C", "C", "C", "C", "C", "C", "C", "C", "C", "C", "C", "C", "C", "C", "C", "C", "C", "C", "C", "C", "C", "C", "C", "C", "C", "C", "C", "C", "C", "C", "C", "C", "C", "C", "C", "C", "C", "C", "C", "C", "C", "C", "C", "C", "C", "C", "C", "C", "C", "C", "C", "C", "C", "C", "C", "C", "C", "C", "C", "C", "C", "C", "C", "C", "C", "C", "C", "C", "C", "C", "C", "Pb", "Pb", "Pb", "Pb", "Pb", "Pb", "Pb", "Pb", "Pb", "Pb", "Pb", "Pb", "Pb", "Pb", "Pb"], "cartesian_positions_angstrom": [[-4.885, 2.487, -12.607], [-2.045, -0.945, -12.67], [-5.74, -1.172, -12.619], [-2.525, 4.381, -10.526], [-6.273, 2.186, -10.508], [-2.512, -0.013, -10.535], [-5.047, -0.021, -10.516], [-3.79, 2.186, -10.52], [-1.254, 2.191, -10.521], [-3.775, -2.184, -10.435], [-2.523, 2.915, -10.102], [-3.779, 0.719, -10.118], [-1.253, 0.729, -10.107], [-1.257, 5.09, -10.085], [-5.032, 2.909, -10.0], [-2.519, -1.454, -10.021], [-5.033, -1.461, -10.023], [-2.522, 2.91, -8.491], [-3.776, 0.723, -8.494], [-1.256, 0.73, -8.49], [-1.258, 5.09, -8.482], [-5.037, 2.909, -8.446], [-2.521, -1.457, -8.457], [-5.03, -1.456, -8.455], [-2.517, 1.454, -7.99], [-1.262, 3.635, -7.977], [-1.258, -0.724, -7.977], [-5.033, 1.449, -7.973], [-3.776, -0.724, -7.964], [-3.775, 3.633, -7.96], [-5.038, -2.908, -7.959], [-2.519, 1.453, -6.431], [-1.263, 3.636, -6.424], [-1.256, -0.724, -6.425], [-3.776, -0.723, -6.42], [-3.775, 3.632, -6.419], [-5.036, 1.45, -6.423], [-5.038, -2.908, -6.418], [-3.777, 2.177, -5.913], [-1.261, 2.179, -5.914], [0.001, -0.001, -5.909], [-2.516, 0.001, -5.913], [-5.036, -0.0, -5.91], [-3.776, -2.18, -5.909], [-2.519, 4.363, -5.91], [-5.035, -4.362, -4.366], [-3.775, 2.178, -4.369], [-5.037, -0.002, -4.368], [-1.262, 2.181, -4.369], [-2.518, 0.002, -4.369], [-3.777, -2.18, -4.367], [-2.518, 4.362, -4.367], [-5.037, -1.455, -3.855], [-1.259, 5.086, -3.854], [-3.777, 0.726, -3.855], [-5.034, 2.906, -3.856], [-1.258, 0.726, -3.855], [-2.518, 2.907, -3.854], [-2.518, -1.453, -3.855], [-5.036, -1.454, -2.313], [-1.259, 5.088, -2.313], [-3.777, 0.727, -2.313], [-5.036, 2.907, -2.313], [-1.259, 0.727, -2.313], [-2.518, 2.907, -2.313], [-2.518, -1.454, -2.313], [-3.777, -0.727, -1.799], [-5.036, 1.454, -1.799], [-2.518, 1.454, -1.799], [-3.777, 3.634, -1.799], [-5.036, -2.907, -1.799], [-1.259, 3.634, -1.799], [-1.259, -0.727, -1.799], [-3.777, -0.727, -0.257], [-5.036, 1.454, -0.257], [-2.518, 1.454, -0.257], [-3.777, 3.634, -0.257], [-5.036, -2.907, -0.257], [-1.259, 3.634, -0.257], [-1.259, -0.727, -0.257], [-2.518, 0.0, 0.257], [-3.777, 2.18, 0.257], [-1.259, 2.18, 0.257], [-2.518, 4.361, 0.257], [-3.777, -2.18, 0.257], [-5.036, 0.0, 0.257], [-1.259, 6.541, 0.257], [-2.518, 0.0, 1.799], [-3.777, 2.18, 1.799], [-1.259, 2.18, 1.799], [-2.518, 4.361, 1.799], [-3.777, -2.18, 1.799], [-5.036, 0.0, 1.799], [-1.259, 6.541, 1.799], [-1.259, 0.727, 2.313], [-2.518, 2.907, 2.313], [-5.036, -1.454, 2.313], [-1.259, 5.088, 2.313], [-2.518, -1.454, 2.313], [-3.777, 0.727, 2.313], [-5.036, 2.907, 2.313], [-1.26, 0.724, 3.857], [-2.518, 2.905, 3.854], [-5.035, -1.454, 3.855], [-1.261, 5.089, 3.856], [-2.517, -1.454, 3.856], [-3.777, 0.727, 3.856], [-5.036, 2.907, 3.856], [-5.036, -2.91, 4.364], [-1.262, 3.635, 4.362], [-3.774, 3.632, 4.369], [-3.773, -0.727, 4.365], [-5.038, 1.456, 4.366], [-2.519, 1.45, 4.368], [-1.259, -0.727, 4.374], [-5.037, -2.908, 5.91], [-1.262, 3.633, 5.901], [-3.776, -0.725, 5.906], [-3.775, 3.634, 5.921], [-2.52, 1.452, 5.918], [-5.039, 1.456, 5.915], [-1.259, -0.726, 5.932], [-1.26, 2.182, 6.402], [-3.781, -2.176, 6.404], [-5.036, -0.004, 6.388], [-3.778, 2.177, 6.424], [-2.514, 4.361, 6.431], [-6.295, 2.184, 6.436], [-2.52, -0.003, 6.433], [-5.039, -0.005, 7.935], [-1.259, 2.18, 7.959], [-3.781, -2.174, 7.98], [-3.777, 2.178, 8.02], [-2.51, 4.356, 8.034], [-5.033, -4.353, 8.059], [-2.523, -0.003, 8.056], [-5.041, -1.449, 8.392], [-5.023, 2.925, 8.461], [-2.521, -1.466, 8.462], [-1.241, 5.082, 8.456], [-1.263, 0.741, 8.476], [-2.512, 2.892, 8.467], [-3.801, 0.72, 8.443], [-5.111, 0.433, 10.521], [-1.508, 1.696, 10.629], [-2.866, -2.572, 10.556], [-2.292, 0.069, 14.412], [-4.732, -2.13, 14.407], [-3.023, 3.343, 13.572], [-5.519, 1.121, 13.614], [-3.236, -1.164, 17.383], [-0.642, 0.994, 17.422], [-3.86, 2.123, 16.785], [-1.425, 4.287, 16.731], [-4.037, -2.305, 20.539], [-1.558, -0.08, 20.55], [-4.813, 0.938, 19.826], [-2.354, 3.132, 19.705]]}}], "run_times": ["structure search with the learned potential PET-MAD, 3 runs (158 to 204 atoms): 670 to 892 s each on 16 vCPUs (AMD EPYC, Intel Xeon).", "r²SCAN relaxation in our DFT code, 3 runs (158 to 204 atoms): 165 to 362 s each on 16 vCPUs (AMD EPYC, Intel Xeon).", "r²SCAN single point in our DFT code (204 atoms): 236 s on 16 vCPUs (AMD EPYC).", "r²SCAN single point in our DFT code, 2 runs (158 atoms): 117 to 218 s each on 16 vCPUs (AMD EPYC, Intel Xeon)."]}